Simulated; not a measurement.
{"formula": "C6H6N4Ni", "space_group": "Pbcn", "property": "band gap", "method": {"name": "HSE06, without phonons or spin–orbit coupling, but for the values that name the coupling", "program": "dft", "known_error": "In our tests on eight compounds of Cr, Fe, Co or Ni without moments, HSE06's gap was always wider than the measured one, by 0.5 to 2.3 eV, about as much as it lay above plain r²SCAN's."}, "notes": ["Coordinates of k are in the reciprocal axes of the conventional cell."], "values": {"band_gap_eV": 4.27, "gap_type": "indirect", "valence_top_at": "zone-boundary point k = (0.5, 0.5, 0)", "conduction_bottom_at": "Γ", "least_direct_gap_eV": 4.37, "least_direct_gap_at": "Γ", "band_gap_with_spin_orbit_eV": 4.25}, "structure": {"cell": {"a": 7.31, "b": 8.716, "c": 10.264}, "sites": [["Ni", "4c", 0, 0.0659, 0.25], ["C", "8d", 0.1076, 0.3118, 0.4247], ["C", "8d", 0.2148, 0.2098, 0.7568], ["C", "8d", 0.2286, 0.4321, 0.4256], ["N", "8d", 0.1456, 0.223, 0.3179], ["N", "8d", 0.1595, 0.0819, 0.8185], ["H", "8d", -0.003, 0.2837, 0.4902], ["H", "8d", 0.1563, 0.2518, 0.6675], ["H", "8d", 0.2428, 0.4752, 0.9942]], "relaxed_in": "r²SCAN+rVV10", "starting_structure": "a measured one from the Crystallography Open Database"}, "ground_state": {"method": "r²SCAN+rVV10", "program": "dft", "energy_above_hull_meV_per_atom": 160, "band_gap_eV": 2.15, "magnetic_order": "none"}, "notes_on_the_results": {"notes": ["The gap with spin–orbit coupling is HSE06's, less the 0.02 eV that the coupling takes from the gap in r²SCAN on this structure."]}, "run_times": {"this_property": ["HSE06 single point (68 atoms, 16 k-points): 32 s on 32 vCPUs (AMD EPYC).", "r²SCAN single point (68 atoms, 16 k-points): 22 s on 4 vCPUs (AMD EPYC).", "r²SCAN single point (68 atoms, 72 k-points): 18 s on 16 vCPUs (AMD EPYC).", "r²SCAN single point with band energies, 2 runs (68 atoms, 16 k-points): 14 s (bands at 9 k-points) and 22 s (bands at 38 k-points) on 16 vCPUs (AMD EPYC).", "r²SCAN+SOC single point with band energies (68 atoms, 16 k-points, with a search for the band edges over many further k-points): 36 s on 16 vCPUs (AMD EPYC).", "Together these used 43 vCPU-minutes.", "Of these, the runs added for a study of the band edges with spin–orbit coupling (methods run: r²SCAN, r²SCAN+SOC) used 25 vCPU-minutes.", "A calculation may also rest on runs that weren't added for it."]}}